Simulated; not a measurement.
{"formula": "TiSiAs", "space_group": "P4/nmm", "property": "plasma frequency and Fermi velocity", "method": {"name": "r²SCAN", "program": "The DFT code and BoltzTraP2 26.3.1", "known_error": "In our tests on 28 metals, its plasma frequencies missed the measured ones by 13% in the median and were mostly too high, most of all in the magnets Fe and FeSn, at 1.7 and 2.6 times the measured."}, "notes": ["BoltzTraP2 interpolated the bands from 216 irreducible k-points. The sums over the Fermi surface are at 300 K, without spin–orbit coupling. The plasma frequency is Drude's, unscreened. All electrons are taken to have one mean free path λ, which isn't calculated. Correlations that make electrons heavier are left out."], "structure": {"origin_choice": 2, "cell": {"a": 3.465, "c": 7.85}, "sites": [["Ti", "2c", 0.25, 0.25, 0.2607], ["Si", "2a", 0.75, 0.25, 0], ["As", "2c", 0.25, 0.25, 0.6158]], "relaxed_in": "r²SCAN", "starting_structure": "a calculated one from the Alexandria database"}, "values": {"plasma_frequency_eV": 4.55, "rms_fermi_velocity_1e5_m_per_s": 5.92, "resistivity_times_mean_free_path_1e-16_ohm_m2": 14.8, "lowest_plasma_frequency_eV": 2.44, "highest_plasma_frequency_eV": 5.3, "resistivity_times_mean_free_path_along_best_axis_1e-16_ohm_m2": 11.1, "resistivity_times_mean_free_path_along_worst_axis_1e-16_ohm_m2": 43.5}, "ground_state": {"method": "r²SCAN", "program": "dft", "energy_above_hull_meV_per_atom": 50, "magnetic_order": "none"}, "notes_on_the_results": {"notes": ["The plasma frequency is 5.30 eV in the ab plane and 2.44 along c, with a root mean square of 4.55. On their own k-mesh, these sums have 0.36 states per eV and atom at the Fermi level.", "The resistivity times λ is 11.1 × 10⁻¹⁶ Ω m² in the ab plane and 43.5 along c, with a harmonic mean of 14.8."]}, "run_times": {"this_property": ["r²SCAN single point with band energies, 3 runs (6 atoms, 486 k-points): from 8 s (bands at 90 k-points) to 13 s (bands at 320 k-points) on 4 vCPUs (AMD EPYC), summing to 32 s.", "BoltzTraP2, band interpolation and Boltzmann transport, 2 runs (6 atoms, 4 bands): 4 s (90 irreducible k-points) and 6 s (216 irreducible k-points) on 4 vCPUs (AMD EPYC).", "Together these used 2.8 vCPU-minutes."]}}